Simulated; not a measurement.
{"formula": "CaWO4", "space_group": "I4_1/a", "property": "orbital make-up of the electronic states", "method": {"name": "r²SCAN, with Löwdin's projections of the states", "program": "our DFT code", "known_error": "In our tests on 61 crystals, our DFT code and VASP agreed within 0.05 eV on a centre and 1 point on a share nine times in ten, but another choice of orbitals often changes a share by 10 to 60% of itself, and typically moves a centre by 0.1 eV, or by 0.3 for an early metal's d and 0.7 for a metal's p."}, "notes": ["Our DFT code projects the states on free atoms' orbitals, made orthogonal by Löwdin's method, and our own script averages over energy, so counts and shares are approximate.", "A shell's centre is the mean energy of the middle 80% of its filled states, over all its element's atoms, and its marks are the means around their 10% and 90% points. Its count includes its share of the bonds, so a formally empty shell has one too.", "What a shell has below the lowest energy that is counted, as in the 2s bands of N, O and F, is left out, so its count can be short.", "Energies are from the valence-band top, and states are counted down to −12 eV. A shell may have gaps between its marks, so its centre is a mean and needn't be a level. Weight in a distant band can pull a mark far out, and the centre too.", "The shares of the highest filled and the lowest empty state are means over any states that are degenerate with them. Those within 0.3 eV can differ, since a flatter band nearby can outweigh that state.", "The rest of the states lies in shells that aren't named, such as most elements' outer s, or in no orbital, as between the atoms. Most metals' empty p shells aren't projected on, so their neighbours' counts and shares take in part of that weight.", "The empty d shell of Ca is projected on for the shares, and not for the counts.", "The d shell of Ca is wide enough to take in part of the neighbours' states, so its weight in the filled states can be too high.", "These states are calculated without spin–orbit coupling, which would split W 5d.", "The remaining notes are on the crystal's structure and ground state.", "In a wide-gap oxide of Ti, V, Nb, Ta, Mo or W, the gap in r²SCAN is typically 0 to 15% below the measured edge of absorption, by our tests."], "structure": {"origin_choice": 2, "cell": {"a": 5.243, "c": 11.341}, "sites": [["Ca", "4a", 0, 0.25, 0.125], ["W", "4b", 0, 0.25, 0.625], ["O", "16f", 0.1535, 0.0087, 0.711]], "relaxed_in": "r²SCAN", "starting_structure": "a calculated one from the Materials Project"}, "values": {"filled_shells": {"W 5d": {"electrons_per_atom": 3.1, "centre_eV": -3.74, "lower_mark_eV": -4.6, "upper_mark_eV": -2.6}, "O 2p": {"electrons_per_atom": 4.9, "centre_eV": -2.11, "lower_mark_eV": -4.2, "upper_mark_eV": -0.4}}, "shares_within_0.3_eV_of_the_valence_band_top_percent": {"O 2p": 97, "Ca 3d": 1, "W 5d": 1, "the rest": 2}, "shares_within_0.3_eV_of_the_conduction_band_bottom_percent": {"W 5d": 60, "O 2p": 27, "Ca 3d": 7, "the rest": 6}, "shares_of_the_highest_filled_state_percent": {"O 2p": 98, "the rest": 1}, "shares_of_the_lowest_empty_state_percent": {"W 5d": 63, "O 2p": 23, "Ca 3d": 5, "the rest": 9}}, "ground_state": {"method": "r²SCAN", "program": "our DFT code", "energy_above_hull_meV_per_atom": 0, "magnetic_order": "none"}, "notes_on_the_results": {"notes": ["The remaining notes are on the crystal's structure and ground state.", "The crystal's relaxation began in space group C2/c with 12 atoms in the primitive cell, and ended within 0.03 Å of the higher symmetry of space group I4_1/a.", "An estimate puts this formula's other structure higher. It rests on a stored DFT result in our DFT code's r²SCAN+rVV10, shifted by a fit to the scale of our DFT code's r²SCAN. Only the shift depends on a structure that a learned potential relaxed."]}, "run_times": {"this_property": ["Our DFT code, r²SCAN single point with density of states, 2 runs (12 atoms, 6×6×6 k-mesh, 12×12×12 k-mesh for the density of states): 11 to 14 s each on 16 vCPUs.", "Of these, the runs added for the analysis of the shells used 2.9 vCPU-minutes.", "Of these, the runs added for the analysis of the band edges used 3.7 vCPU-minutes."]}}